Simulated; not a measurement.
{"formula": "GaAlSb2", "space_group": "R3m", "property": "spin–orbit splittings at the band edges", "method": {"name": "r²SCAN with spin–orbit coupling", "program": "dft", "known_error": "In our tests on 11 semiconductors with no atom heavier than tellurium, r²SCAN's split-off energies were typically 5% under the measured ones (in Carrier and Wei, arXiv:cond-mat/0403409), while its gaps are usually too narrow, and its spin splittings have had only one test against measurement (Sakano et al., arXiv:1205.3005)."}, "notes": ["The bands, and so the gap, were made self-consistent with spin–orbit coupling, with no atom moved.", "The remaining notes are on the crystal's structure and ground state.", "Without spin–orbit coupling, a narrow gap in r²SCAN+rVV10 of a compound of Sb, Te, Hg or Tl can be too wide as well as too narrow.", "With spin–orbit coupling a gap in r²SCAN+rVV10 is usually too narrow, so it needn't be nearer the real one than the gap without."], "structure": {"cell": {"a": 4.337, "c": 21.236}, "sites": [["Ga", "3a", 0, 0, 0], ["Al", "3a", 0, 0, 0.4997], ["Sb", "3a", 0, 0, 0.1246], ["Sb", "3a", 0, 0, 0.6253]], "relaxed_in": "r²SCAN+rVV10", "starting_structure": "a calculated one from the Materials Project"}, "values": {"r²SCAN_gap_without_the_coupling_eV": 0.71, "r²SCAN_gap_with_the_coupling_eV": 0.5, "valence_top_at": "Γ", "conduction_bottom_at": "Γ", "valence_split_off_energy_eV": 0.68, "valence_spin_splitting_meV": 0, "valence_spin_splitting_coefficient_α_eV_Å": "under 0.05", "conduction_spin_splitting_meV": 7, "conduction_spin_splitting_coefficient_α_eV_Å": 0.8}, "ground_state": {"method": "r²SCAN+rVV10", "program": "dft", "energy_above_hull_meV_per_atom": 3, "magnetic_order": "none"}, "notes_on_the_results": {"notes": ["Without the coupling, the valence edge at Γ has three levels within 7.6 meV. With it, the second pair of levels there lies 9.7 meV lower than the first, and the third 681 meV lower. That fits one threefold level which the crystal field has split, with a split-off energy of 677 meV, though the levels' orbitals weren't examined.", "Without the coupling, the conduction edge isn't a threefold level that lies clear of the other bands, so it gets no split-off energy.", "Spins at the valence edge: the band's two branches lie within 1 meV of each other. Near Γ they have no splitting that is linear in k, or one with a coefficient under 0.05 eV Å.", "Spins at the conduction edge: the band's two branches lie 7.0 meV apart. The edge lies 0.004 Å⁻¹ from Γ, where time reversal makes them meet, and 2.0 meV lower than the band there. Near Γ they part by 2αk, with a linear coefficient α of 0.80 eV Å across [0 0 1] and next to nothing along it. The spins circle round the point at right angles to k, in Rashba's pattern. Their component along any one axis makes up at most 50% of their squared length, with each direction of k weighted by its splitting squared."]}, "run_times": {"this_property": ["r²SCAN single point, 2 runs (4 atoms): 2 s (108 k-points) and 5 s (392 k-points) on 4 vCPUs (AMD EPYC).", "r²SCAN single point with band energies, 3 runs (4 atoms, 196 k-points): from 4 s (bands at 8 k-points) to 9 s (bands at 98 k-points) on 4 vCPUs (AMD EPYC), summing to 18 s.", "r²SCAN+SOC single point with band energies (4 atoms, 108 k-points, with a search for the band edges): 22 s on 16 vCPUs (Intel Xeon).", "Together these used 7.5 vCPU-minutes."]}}